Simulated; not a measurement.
{"series": "surface segregation, as the dopant changes (crystal: Si; face: (001)-2×1; cover: H)", "what_changes": "the dopant", "about": "These values are gathered from the members' own records, and the series may have further members that aren't given here. A pair of members is compared in the methods that have both. The methods disagree on it if two put it in opposite orders, each by more than any stated margin, and it's otherwise too close to tell if one is within that margin. Signs are counted likewise. A percentage is null where the mean size is within the margin. Agreement between methods doesn't show that they're right.", "quantities": [{"quantity": "the segregation energy from a deep layer to the lowest site in the outermost layer of the atoms that it replaces, with any cover left in place, in eV", "methods_and_checks": ["Plane-wave PAW DFT on slabs in VASP 6.6.1, with no zero-point terms. The structures were relaxed with r²SCAN+rVV10, and any other method is a single point on those. This sort of step missed our check against measurements. Against 6 measured segregation enthalpies on Si(001) and Ge(001), r²SCAN+rVV10 was off by 0.29 eV on average (53% of their mean size), and too low in 4. On the same structures the error was 0.30 eV (53%) in HSE06-D3(BJ), 0.26 eV (47%) in rev-vdW-DF2, 0.28 eV (51%) in RPBE. Of 9 differences over 0.3 eV between those cases, r²SCAN+rVV10 had the right sign in 8, and was off by 0.39 eV (72%) on average. The references are all one laboratory's, from growth that may not have reached equilibrium, and no compound was checked. These checks, and any counts of repeated searches, are from calculations in our DFT code, another code. On our DFT code's structures for 81 cases, VASP's barriers and energies differed from that code's by a mean 0.016 eV in r²SCAN+rVV10 (1.4% of their mean size), by 0.009 eV or less in HSE06-D3(BJ) and RPBE (under 1%), and by 0.031 eV in rev-vdW-DF2 (3%). In the 38 quickest of 64 cases that were repeated whole, r²SCAN+rVV10's values differed by a median 0.013 eV (1%). But three of those searches ended with another path or site, and had values up to fourfold, or 1.5 eV, apart. RPBE has no dispersion term, so can put a state that dispersion binds, as it does a large adsorbed molecule, far too high. The methods' agreement is therefore also counted without it. "], "members": [{"member": "Al", "note": "Its own record lists a doubt.", "r²SCAN+rVV10": -0.04, "HSE06-D3(BJ)": -0.06, "rev-vdW-DF2": -0.09, "RPBE": -0.1}, {"member": "Bi", "note": "Its own record lists a doubt.", "HSE06-D3(BJ)": -0.19, "rev-vdW-DF2": -0.27, "RPBE": -0.27}, {"member": "Ga", "note": "Its own record lists a doubt.", "r²SCAN+rVV10": 0.18, "HSE06-D3(BJ)": 0.13, "rev-vdW-DF2": 0.1, "RPBE": 0.03}, {"member": "In", "HSE06-D3(BJ)": -0.24, "RPBE": -0.43}, {"member": "N", "note": "Its own record lists a doubt.", "r²SCAN+rVV10": -1.04, "HSE06-D3(BJ)": -1.12, "rev-vdW-DF2": -0.9, "RPBE": -1.02}, {"member": "Pb", "r²SCAN+rVV10": -0.14, "HSE06-D3(BJ)": -0.03, "rev-vdW-DF2": -0.2, "RPBE": -0.24}, {"member": "Sb", "note": "Its own record lists a doubt.", "HSE06-D3(BJ)": 0.42, "rev-vdW-DF2": 0.31, "RPBE": 0.3}, {"member": "Sn", "r²SCAN+rVV10": -0.13, "HSE06-D3(BJ)": -0.07, "rev-vdW-DF2": -0.18, "RPBE": -0.21}]}, {"quantity": "the segregation energy from a deep layer to the lowest site in the second outermost layer of the atoms that it replaces, with any cover left in place, in eV", "methods_and_checks": ["Plane-wave PAW DFT on slabs in VASP 6.6.1, with no zero-point terms. The structures were relaxed with r²SCAN+rVV10, and any other method is a single point on those. This sort of step missed our check against measurements. Against 6 measured segregation enthalpies on Si(001) and Ge(001), r²SCAN+rVV10 was off by 0.29 eV on average (53% of their mean size), and too low in 4. On the same structures the error was 0.30 eV (53%) in HSE06-D3(BJ), 0.26 eV (47%) in rev-vdW-DF2, 0.28 eV (51%) in RPBE. Of 9 differences over 0.3 eV between those cases, r²SCAN+rVV10 had the right sign in 8, and was off by 0.39 eV (72%) on average. The references are all one laboratory's, from growth that may not have reached equilibrium, and no compound was checked. These checks, and any counts of repeated searches, are from calculations in our DFT code, another code. On our DFT code's structures for 81 cases, VASP's barriers and energies differed from that code's by a mean 0.016 eV in r²SCAN+rVV10 (1.4% of their mean size), by 0.009 eV or less in HSE06-D3(BJ) and RPBE (under 1%), and by 0.031 eV in rev-vdW-DF2 (3%). In the 38 quickest of 64 cases that were repeated whole, r²SCAN+rVV10's values differed by a median 0.013 eV (1%). But three of those searches ended with another path or site, and had values up to fourfold, or 1.5 eV, apart. RPBE has no dispersion term, so can put a state that dispersion binds, as it does a large adsorbed molecule, far too high. The methods' agreement is therefore also counted without it. "], "members": [{"member": "Al", "note": "Its own record lists a doubt.", "r²SCAN+rVV10": 0.02, "rev-vdW-DF2": 0.0, "RPBE": 0.0}, {"member": "Bi", "note": "Its own record lists a doubt.", "r²SCAN+rVV10": -0.3, "HSE06-D3(BJ)": -0.18, "rev-vdW-DF2": -0.31}, {"member": "Ga", "note": "Its own record lists a doubt.", "r²SCAN+rVV10": 0.09, "HSE06-D3(BJ)": 0.1, "rev-vdW-DF2": 0.05, "RPBE": 0.03}, {"member": "In", "r²SCAN+rVV10": -0.2, "HSE06-D3(BJ)": -0.2, "rev-vdW-DF2": -0.22, "RPBE": -0.27}, {"member": "N", "note": "Its own record lists a doubt.", "HSE06-D3(BJ)": -0.95, "rev-vdW-DF2": -0.78, "RPBE": -0.8}, {"member": "Pb", "r²SCAN+rVV10": -0.27, "HSE06-D3(BJ)": -0.19, "rev-vdW-DF2": -0.3, "RPBE": -0.31}, {"member": "Sb", "note": "Its own record lists a doubt.", "r²SCAN+rVV10": -0.07, "HSE06-D3(BJ)": -0.03, "rev-vdW-DF2": -0.06, "RPBE": -0.06}, {"member": "Sn", "r²SCAN+rVV10": -0.18, "HSE06-D3(BJ)": -0.12, "rev-vdW-DF2": -0.21, "RPBE": -0.22}]}, {"quantity": "the segregation energy from a deep layer to a bare top site, whose covering atom goes to the gas as half a molecule, in eV", "methods_and_checks": ["Plane-wave PAW DFT on slabs in VASP 6.6.1, with no zero-point terms. The structures were relaxed with r²SCAN+rVV10, and any other method is a single point on those. This sort of step missed our check against measurements. Against 6 measured segregation enthalpies on Si(001) and Ge(001), r²SCAN+rVV10 was off by 0.29 eV on average (53% of their mean size), and too low in 4. On the same structures the error was 0.30 eV (53%) in HSE06-D3(BJ), 0.26 eV (47%) in rev-vdW-DF2, 0.28 eV (51%) in RPBE. Of 9 differences over 0.3 eV between those cases, r²SCAN+rVV10 had the right sign in 8, and was off by 0.39 eV (72%) on average. The references are all one laboratory's, from growth that may not have reached equilibrium, and no compound was checked. These checks, and any counts of repeated searches, are from calculations in our DFT code, another code. On our DFT code's structures for 81 cases, VASP's barriers and energies differed from that code's by a mean 0.016 eV in r²SCAN+rVV10 (1.4% of their mean size), by 0.009 eV or less in HSE06-D3(BJ) and RPBE (under 1%), and by 0.031 eV in rev-vdW-DF2 (3%). In the 38 quickest of 64 cases that were repeated whole, r²SCAN+rVV10's values differed by a median 0.013 eV (1%). But three of those searches ended with another path or site, and had values up to fourfold, or 1.5 eV, apart. RPBE has no dispersion term, so can put a state that dispersion binds, as it does a large adsorbed molecule, far too high. The methods' agreement is therefore also counted without it. "], "members": [{"member": "Al", "note": "Its own record lists a doubt.", "r²SCAN+rVV10": -0.23, "HSE06-D3(BJ)": -0.44, "rev-vdW-DF2": -0.22, "RPBE": -0.29}, {"member": "Bi", "note": "Its own record lists a doubt.", "r²SCAN+rVV10": -1.75, "HSE06-D3(BJ)": -1.66, "rev-vdW-DF2": -1.77, "RPBE": -1.9}, {"member": "Ga", "note": "Its own record lists a doubt.", "r²SCAN+rVV10": -0.2, "HSE06-D3(BJ)": -0.44, "rev-vdW-DF2": -0.22, "RPBE": -0.37}, {"member": "In", "r²SCAN+rVV10": -0.63, "HSE06-D3(BJ)": -0.74, "rev-vdW-DF2": -0.66, "RPBE": -0.78}, {"member": "N", "note": "Its own record lists a doubt.", "r²SCAN+rVV10": -1.37, "HSE06-D3(BJ)": -1.39, "rev-vdW-DF2": -1.37, "RPBE": -1.48}, {"member": "Sb", "note": "Its own record lists a doubt.", "r²SCAN+rVV10": -1.28, "HSE06-D3(BJ)": -1.22, "rev-vdW-DF2": -1.28, "RPBE": -1.41}], "agreement": {"margin": 0.03, "all methods but RPBE": {"on_each_member's_sign": {"agree": 6, "disagree": 0}, "on_each_pair's_order": {"agree": 14, "disagree": 0, "too_close_to_tell": 1}}, "all methods": {"on_each_member's_sign": {"agree": 6, "disagree": 0}, "on_each_pair's_order": {"agree": 14, "disagree": 0, "too_close_to_tell": 1}}, "HSE06-D3(BJ) against r²SCAN+rVV10": {"on_each_member's_sign": {"agree": 6, "disagree": 0}, "on_each_pair's_order": {"agree": 14, "disagree": 0, "too_close_to_tell": 1}, "mean_difference": -0.0717, "mean_absolute_difference_as_percent_of_the_mean_size": 13.4, "mean_absolute_difference_in_changes_between_members_as_percent_of_their_mean_size": 21.6}, "rev-vdW-DF2 against r²SCAN+rVV10": {"on_each_member's_sign": {"agree": 6, "disagree": 0}, "on_each_pair's_order": {"agree": 14, "disagree": 0, "too_close_to_tell": 1}, "mean_difference": -0.01, "mean_absolute_difference_as_percent_of_the_mean_size": 1.5, "mean_absolute_difference_in_changes_between_members_as_percent_of_their_mean_size": 2.4}, "RPBE against r²SCAN+rVV10": {"on_each_member's_sign": {"agree": 6, "disagree": 0}, "on_each_pair's_order": {"agree": 14, "disagree": 0, "too_close_to_tell": 1}, "mean_difference": -0.128, "mean_absolute_difference_as_percent_of_the_mean_size": 14.1, "mean_absolute_difference_in_changes_between_members_as_percent_of_their_mean_size": 5.8}}}]}